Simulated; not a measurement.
{"material": "amorphous SiO₂/largely crystalline HfO₂ with an oxide layer of 75% Ac and 25% Pm", "family": "dipole layers between amorphous silica and largely crystalline hafnia", "design": {"dopant": "Ac", "codopant": "Pm", "share": 25}, "added_cations_1e14_per_cm2": {"Ac": 5.44, "Pm": 1.81}, "method": "Learned potentials made this structure. NEP89 quenched the two films, and PET-MAD relaxed them, and then, with every mass set to 25 u, melted the middle of the stack at 5000 K, held it at 3200 K for 4.5 ps, cooled it to 1400 K in 9 ps and then to 100 K, and relaxed it. r²SCAN in our DFT code at 500 eV (PAW, Γ point, dipole correction) then relaxed it for up to 12 steps, towards 0.12 eV/Å. Atoms tagged 0 stayed where the potentials put them, and those tagged 2 moved as one body. The undoped stacks' and crystalline oxides' values were calculated beforehand in our DFT code, with the same PAW files. A threshold shift is the vacuum step of a blank, which is the same stack with a layer of HfO₂, less this stack's. The learned potential is poor for open 4f shells, so it melted La in place of Pm, and only the DFT relaxation tells the two apart. There Pm is trivalent, with its 4f electrons held in the core, so their levels are left out of the gap.", "check_against_measurements": "This method missed its check: for six elements, differences between mean shifts were 0.32 V off, where 0.25 was allowed and predicting no change gives 0.44. That supports a large change's direction, and not its size. The other quantities are unchecked. No measured shift was compared for Ac. No measured shift was compared for Pm.", "limits": "There is no silicon channel, gate metal or fixed charge, and the layer was put at the interface by hand. The potentials have no explicit long-range electrostatics. PET-MAD's energies favour large dipoles more than r²SCAN's do, so it probably exaggerates differences between layers. The slab's free faces can set its gap. The melt's height is fixed by an assumed volume for each oxide, which the added thickness mostly repeats.", "note": "This is one small glass. Its step scatters from glass to glass by 0.6 to 1.2 V, depending on the layer, so only the mean of many is a prediction. A state's shares are as our DFT code divides it among the atoms, and another division would give other shares.", "caution": "Some of these results are doubtful; see the notes after them.", "zero_of_the_shifts": "The blank only adds HfO₂ to HfO₂, which should shift nothing, yet its vacuum step lies 0.26 ± 0.05 V from that of the stack with no layer, for an unknown cause. So the zero of these shifts is unsure by about that much, and those from the blank were mostly more negative than the measured ones.", "threshold_shift_of_all_cells_V": {"mean": -0.536, "standard_error": 0.059, "cells": 127, "mean_from_the_stack_with_no_layer": -0.267}, "r2SCAN": {"vacuum_step_hafnia_less_silica_eV": -1.058, "slab_gap_eV": 4.578, "highest_filled_state_shares": {"O": 0.96, "Si": 0.0, "Hf": 0.04, "Ac": 0.0, "Pm": 0.0}, "lowest_empty_state_shares": {"O": 0.41, "Si": 0.0, "Hf": 0.58, "Ac": 0.0, "Pm": 0.01}, "threshold_shift_V": -0.838, "largest_force_left_eV_per_angstrom": 0.108, "dopants": {"Ac": {"effective_coordination_number": 6.52, "oxygen_bond_angstrom": 2.576, "share_of_its_oxygens_on_Si": 0.57, "share_of_its_oxygens_on_Hf": 0.57}, "Pm": {"effective_coordination_number": 6.01, "oxygen_bond_angstrom": 2.364, "share_of_its_oxygens_on_Si": 0.31, "share_of_its_oxygens_on_Hf": 0.77}}, "Si_O_Si_bridges": 41, "oxygens_on_one_Si": 14, "O_O_bonds": 0}, "structure_from_the_learned_potentials": {"cell_angstrom": [10.5, 10.5, 30.0], "elements": "O O O O Si Si O Si Si Si Si O O Si O O O O Si O O O Si O O O Si Si O Si Si Si Si O O O O Si O O O Si O Si O O O O Si O O O O O O Si Si O Si O O O O O Si O O O O Si O O Hf O O O O O O O O O O O O O O Hf O Hf O Hf O O Hf O O O O O Hf Hf O Hf O O O O O Hf O Hf Hf Hf O Hf O Hf O Hf O O O O O O Hf Hf Hf O Hf O O O Hf Hf Hf O O O O Hf Hf O O O O Ac Ac O Ac Ac O O O O O O Pm Ac Pm O O Ac", "tags": "11100110101111110100100100100100010101110111101110000011010011101010010111211112112221122211221212112121222222211222121212121112221211212112111211111111111111111111", "positions_angstrom": [[1.711, 2.574, 9.847], [4.952, 7.597, 13.53], [8.533, 4.041, 15.796], [1.158, 9.436, 7.408], [10.282, 9.322, 8.214], [6.049, 4.359, 10.47], [1.518, 4.269, 17.088], [3.871, 9.848, 6.722], [2.136, 1.629, 11.137], [7.702, 5.45, 6.674], [4.042, 0.145, 9.577], [6.182, 5.935, 10.962], [1.637, 4.703, 11.368], [2.066, 5.076, 12.869], [6.539, 0.237, 12.505], [4.685, 2.339, 14.166], [6.388, 6.367, 6.475], [2.71, 9.065, 13.145], [8.786, 3.986, 9.067], [4.925, 8.612, 6.552], [10.238, 4.354, 9.617], [4.45, 1.598, 9.044], [5.206, 7.167, 7.235], [0.022, 9.233, 9.812], [5.641, 7.363, 8.8], [8.546, 9.056, 5.634], [7.147, 10.458, 14.004], [4.771, 2.083, 7.531], [7.656, 3.997, 5.94], [1.336, 4.145, 9.887], [1.164, 9.407, 5.796], [3.706, 4.853, 8.131], [9.131, 0.048, 6.037], [4.893, 4.581, 9.321], [3.899, 6.18, 7.195], [0.957, 1.607, 12.192], [9.299, 10.493, 7.667], [9.654, 8.884, 11.153], [8.362, 9.937, 10.912], [8.375, 0.901, 14.495], [9.624, 7.906, 7.754], [3.596, 7.745, 12.694], [5.843, 10.476, 14.953], [1.163, 9.174, 13.712], [5.518, 10.191, 10.142], [0.422, 7.996, 5.388], [2.78, 0.225, 10.586], [6.491, 8.282, 11.254], [5.472, 7.322, 10.404], [3.931, 3.467, 7.299], [6.352, 2.299, 7.398], [4.395, 0.877, 6.488], [0.125, 0.099, 5.331], [2.744, 9.601, 5.538], [10.24, 1.809, 16.79], [4.368, 3.097, 12.794], [9.46, 7.758, 6.118], [2.428, 6.633, 12.931], [7.792, 2.586, 6.745], [8.871, 6.288, 5.898], [7.564, 3.753, 10.204], [0.094, 9.185, 12.479], [0.932, 4.63, 13.926], [8.246, 1.367, 5.755], [6.759, 9.898, 11.152], [8.867, 2.793, 7.956], [3.463, 2.28, 11.789], [2.251, 5.004, 8.829], [7.91, 5.144, 8.279], [7.413, 5.211, 15.911], [3.472, 9.816, 8.31], [4.01, 7.609, 11.061], [2.286, 8.182, 16.71], [8.24, 6.629, 15.814], [1.466, 9.505, 24.666], [1.005, 9.623, 17.507], [2.553, 2.058, 16.13], [8.598, 4.438, 18.895], [5.848, 5.601, 20.317], [6.708, 6.007, 24.669], [8.337, 9.42, 20.986], [5.656, 10.0, 19.912], [1.78, 7.755, 22.85], [9.524, 9.51, 24.617], [9.52, 6.014, 24.624], [3.656, 4.543, 18.633], [0.97, 6.754, 17.591], [5.561, 0.757, 24.238], [4.311, 4.264, 22.656], [8.153, 6.01, 23.147], [8.828, 2.504, 20.944], [7.289, 9.325, 19.042], [4.31, 0.757, 22.651], [7.036, 4.259, 22.854], [9.771, 7.694, 20.632], [7.035, 0.758, 22.853], [3.062, 5.813, 20.817], [4.266, 6.017, 24.614], [3.138, 9.728, 20.957], [0.625, 1.14, 19.419], [5.565, 4.259, 24.241], [4.423, 4.157, 20.475], [7.035, 7.759, 22.856], [9.738, 4.312, 20.534], [1.784, 0.757, 22.849], [9.563, 0.758, 22.663], [9.522, 2.508, 24.618], [6.709, 9.509, 24.669], [1.781, 4.261, 22.844], [2.898, 9.506, 23.133], [4.268, 9.51, 24.606], [4.361, 1.005, 20.414], [1.881, 9.927, 19.312], [0.318, 0.757, 24.244], [9.562, 4.261, 22.664], [5.56, 7.758, 24.242], [6.122, 7.639, 18.531], [0.319, 4.258, 24.245], [0.908, 8.046, 14.958], [0.316, 7.756, 24.248], [3.106, 0.977, 18.788], [1.465, 6.003, 24.668], [8.454, 0.53, 18.921], [1.465, 2.51, 24.66], [6.584, 5.061, 17.34], [3.203, 2.581, 21.063], [9.598, 0.632, 20.556], [2.901, 6.008, 23.136], [8.151, 9.509, 23.145], [4.268, 2.509, 24.605], [1.35, 2.311, 17.809], [6.709, 2.508, 24.665], [0.854, 3.754, 19.438], [5.344, 2.186, 16.863], [8.153, 2.508, 23.144], [7.307, 6.032, 19.098], [2.9, 2.51, 23.131], [3.588, 6.731, 16.25], [8.424, 6.008, 20.993], [9.563, 7.755, 22.663], [3.693, 9.608, 16.27], [1.848, 5.473, 18.954], [4.268, 1.032, 15.741], [4.31, 7.757, 22.653], [8.653, 7.684, 18.953], [6.245, 5.289, 14.809], [5.605, 2.549, 19.898], [7.482, 6.794, 13.002], [0.032, 2.184, 14.254], [5.597, 3.631, 11.856], [9.524, 9.763, 16.221], [5.674, 8.141, 15.945], [7.691, 8.909, 14.14], [0.372, 9.352, 20.542], [0.858, 0.005, 14.576], [7.288, 9.65, 17.101], [0.427, 6.107, 20.342], [2.834, 8.147, 18.718], [4.475, 7.746, 20.294], [4.083, 4.379, 16.14], [0.021, 5.626, 15.901], [9.104, 7.412, 11.43], [3.475, 4.373, 13.344], [7.484, 2.474, 17.851]]}, "structure_after_r2SCAN": {"cell_angstrom": [10.5, 10.5, 30.0], "elements": "O O O O Si Si O Si Si Si Si O O Si O O O O Si O O O Si O O O Si Si O Si Si Si Si O O O O Si O O O Si O Si O O O O Si O O O O O O Si Si O Si O O O O O Si O O O O Si O O Hf O O O O O O O O O O O O O O Hf O Hf O Hf O O Hf O O O O O Hf Hf O Hf O O O O O Hf O Hf Hf Hf O Hf O Hf O Hf O O O O O O Hf Hf Hf O Hf O O O Hf Hf Hf O O O O Hf Hf O O O O Ac Ac O Ac Ac O O O O O O Pm Ac Pm O O Ac", "tags": "11100110101111110100100100100100010101110111101110000011010011101010010111211112112221122211221212112121222222211222121212121112221211212112111211111111111111111111", "positions_angstrom": [[1.727, 2.559, 9.764], [4.96, 7.612, 13.438], [8.714, 4.109, 15.654], [1.158, 9.436, 7.408], [10.282, 9.322, 8.214], [6.04, 4.367, 10.449], [1.597, 4.397, 16.931], [3.871, 9.848, 6.722], [2.067, 1.599, 11.074], [7.702, 5.45, 6.674], [4.06, 0.137, 9.576], [6.153, 5.931, 10.966], [1.633, 4.664, 11.336], [2.083, 5.126, 12.801], [6.656, 0.324, 12.392], [4.698, 2.379, 14.114], [6.388, 6.367, 6.475], [2.722, 9.111, 13.079], [8.786, 3.986, 9.067], [4.925, 8.612, 6.552], [10.241, 4.342, 9.598], [4.45, 1.598, 9.044], [5.206, 7.167, 7.235], [0.098, 9.255, 9.782], [5.641, 7.363, 8.8], [8.546, 9.056, 5.634], [7.178, 10.509, 13.92], [4.771, 2.083, 7.531], [7.656, 3.997, 5.94], [1.339, 4.121, 9.858], [1.164, 9.407, 5.796], [3.706, 4.853, 8.131], [9.131, 0.048, 6.037], [4.912, 4.6, 9.279], [3.899, 6.18, 7.195], [0.795, 1.552, 12.009], [9.299, 10.493, 7.667], [9.694, 8.869, 11.082], [8.406, 9.915, 10.794], [8.346, 0.977, 14.496], [9.624, 7.906, 7.754], [3.605, 7.794, 12.62], [5.805, 10.476, 14.762], [1.174, 9.2, 13.634], [5.557, 10.183, 10.081], [0.422, 7.996, 5.388], [2.798, 0.218, 10.572], [6.529, 8.297, 11.224], [5.49, 7.34, 10.405], [3.931, 3.467, 7.299], [6.352, 2.299, 7.398], [4.395, 0.877, 6.488], [0.125, 0.099, 5.331], [2.744, 9.601, 5.538], [10.335, 1.923, 16.688], [4.326, 3.096, 12.742], [9.46, 7.758, 6.118], [2.423, 6.684, 12.798], [7.792, 2.586, 6.745], [8.871, 6.288, 5.898], [7.572, 3.768, 10.207], [0.098, 9.147, 12.42], [0.928, 4.726, 13.854], [8.246, 1.367, 5.755], [6.812, 9.908, 11.085], [8.867, 2.793, 7.956], [3.318, 2.282, 11.84], [2.251, 5.004, 8.829], [7.91, 5.144, 8.279], [7.565, 5.256, 15.764], [3.472, 9.816, 8.31], [4.016, 7.678, 10.989], [2.357, 8.221, 16.577], [8.397, 6.672, 15.638], [1.665, 9.59, 24.466], [1.155, 9.714, 17.378], [2.677, 2.138, 16.049], [8.781, 4.561, 18.701], [5.977, 5.704, 20.174], [6.907, 6.092, 24.469], [8.507, 9.505, 20.81], [5.81, 10.023, 19.875], [1.979, 7.839, 22.65], [9.722, 9.595, 24.417], [9.719, 6.099, 24.424], [3.769, 4.607, 18.472], [0.991, 6.867, 17.45], [5.76, 0.842, 24.038], [4.51, 4.349, 22.456], [8.352, 6.095, 22.947], [9.006, 2.582, 20.719], [7.39, 9.403, 18.902], [4.509, 0.842, 22.452], [7.235, 4.344, 22.654], [9.922, 7.794, 20.414], [7.234, 0.843, 22.653], [3.235, 5.919, 20.665], [4.465, 6.102, 24.415], [3.307, 9.775, 20.791], [0.86, 1.243, 19.297], [5.763, 4.343, 24.041], [4.572, 4.244, 20.279], [7.233, 7.844, 22.656], [9.904, 4.41, 20.332], [1.982, 0.842, 22.649], [9.762, 0.843, 22.463], [9.721, 2.593, 24.418], [6.908, 9.594, 24.469], [1.98, 4.346, 22.644], [3.097, 9.591, 22.933], [4.466, 9.594, 24.406], [4.557, 1.085, 20.235], [2.067, 9.999, 19.146], [0.517, 0.841, 24.044], [9.761, 4.346, 22.464], [5.759, 7.843, 24.042], [6.218, 7.719, 18.446], [0.518, 4.342, 24.045], [0.943, 8.051, 14.866], [0.515, 7.84, 24.048], [3.351, 0.993, 18.611], [1.664, 6.088, 24.468], [8.699, 0.519, 18.692], [1.664, 2.595, 24.461], [6.732, 5.158, 17.189], [3.375, 2.653, 20.878], [9.787, 0.71, 20.344], [3.1, 6.093, 22.936], [8.35, 9.594, 22.946], [4.467, 2.594, 24.406], [1.458, 2.438, 17.652], [6.908, 2.593, 24.465], [1.03, 3.869, 19.301], [5.507, 2.232, 16.738], [8.352, 2.593, 22.944], [7.434, 6.114, 18.948], [3.099, 2.595, 22.931], [3.652, 6.77, 16.154], [8.581, 6.111, 20.807], [9.762, 7.84, 22.463], [3.786, 9.629, 16.228], [1.99, 5.621, 18.758], [4.364, 1.054, 15.719], [4.509, 7.842, 22.454], [8.771, 7.782, 18.748], [6.404, 5.285, 14.652], [5.776, 2.635, 19.739], [7.605, 6.813, 12.937], [-0.026, 2.244, 14.121], [5.54, 3.554, 11.753], [9.583, 9.805, 16.174], [5.747, 8.17, 15.812], [7.749, 8.974, 14.041], [0.538, 9.436, 20.359], [0.859, 0.039, 14.476], [7.262, 9.8, 16.986], [0.584, 6.214, 20.167], [2.913, 8.114, 18.615], [4.586, 7.813, 20.118], [4.214, 4.399, 15.995], [0.116, 5.731, 15.765], [9.165, 7.382, 11.273], [3.498, 4.433, 13.263], [7.694, 2.526, 17.662]]}, "notes_on_the_results": {"known_limit": "Where our DFT code holds a lanthanide's 4f shell in the core, it uses pslibrary's PAW files with an added f projector. That projector was set by agreement with VASP, so a repeat in VASP isn't wholly independent. "}, "run_times": ["melt and quench of 2 cells with the learned potential PET-MAD, 64 runs (164 atoms): 2,032 to 6,404 s each on 4 vCPUs (AMD EPYC, Intel Xeon).", "r²SCAN relaxation in our DFT code, 127 runs (164 atoms): 385 to 2,608 s each on 16 vCPUs (AMD EPYC, Intel Xeon).", "HSE06 single point in our DFT code, 4 runs (164 atoms): 927 to 1,540 s each on 16 vCPUs (AMD EPYC)."]}